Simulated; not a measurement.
{"formula": "SiSeS", "space_group": "C2/m", "property": "Seebeck coefficient against doping and temperature", "of": {"carriers": "holes"}, "method": {"name": "Boltzmann equation at a constant relaxation time, on HSE06's bands with spin–orbit coupling, as our own script fitted them to its levels and r²SCAN's", "program": "The DFT code and BoltzTraP2 26.3.1"}, "notes": ["BoltzTraP2 interpolated the bands from 407 k-points that symmetry leaves distinct, and misses further points near the edges by about 1 meV.", "Each mass is that of one parabolic band with as many holes and the same conductivity or Seebeck coefficient.", "The values without an axis are for grains of all orientations side by side. In so low a symmetry the axes are the conductivity's principal ones, which are found anew at each doping and temperature.", "While one sign of carrier conducts, the coefficient depends on how the relaxation time changes with energy, and not on its length. The second set of values has scattering in proportion to the density of states, which in doped crystals missed measurements by more, nearly always falling short, and sometimes had the wrong sign.", "The highest power factor is sought among the dopings of 10¹⁷ to 10²¹ per cm³ that give the coefficient the carriers' own sign, and leave the Fermi level within 0.5 eV of the gap.", "Doping only moves the Fermi level in the static crystal's bands, which is crude at 10²¹ per cm³. Phonon drag and polarons are left out, and whether the crystal can be so doped or so heated isn't calculated.", "The remaining notes are on the crystal's structure and ground state.", "The gap in r²SCAN+rVV10 is typically 20 to 30% too narrow, by our tests."], "caution": "Some of these results are doubtful; see the notes after them.", "values": {"net_doping_per_cm3": [1e+18, 1e+19, 1e+20, 1e+21], "seebeck_coefficient_microvolt_per_K": {"300 K": [613, 416, 224, 69], "600 K": [696, 498, 301, 117], "900 K": [737, 538, 341, 148]}, "seebeck_coefficient_with_scattering_by_density_of_states_microvolt_per_K": {"300 K": [558, 362, 178, 56], "600 K": [657, 459, 265, 96], "900 K": [704, 506, 309, 122]}, "seebeck_coefficient_by_axis_microvolt_per_K": {"best conducting": {"300 K": [614, 417, 226, 71], "600 K": [698, 500, 304, 120], "900 K": [740, 541, 344, 151]}, "second": {"300 K": [621, 424, 232, 71], "600 K": [701, 502, 305, 118], "900 K": [738, 540, 342, 146]}, "third": {"300 K": [585, 387, 194, 41], "600 K": [661, 463, 267, 97], "900 K": [715, 517, 320, 144]}}, "conductivity_over_relaxation_time_1e18_per_ohm_m_s": {"300 K": [0.018, 0.18, 1.7, 15], "600 K": [0.016, 0.16, 1.6, 15], "900 K": [0.015, 0.15, 1.5, 13]}, "conductivity_over_relaxation_time_by_axis_1e18_per_ohm_m_s": {"best conducting": {"300 K": [0.025, 0.24, 2.4, 22], "600 K": [0.022, 0.22, 2.2, 21], "900 K": [0.021, 0.21, 2.1, 19]}, "second": {"300 K": [0.022, 0.22, 2.2, 21], "600 K": [0.021, 0.21, 2.1, 20], "900 K": [0.02, 0.2, 2.0, 18]}, "third": {"300 K": [0.0068, 0.067, 0.62, 3.4], "600 K": [0.0047, 0.047, 0.44, 3.1], "900 K": [0.0037, 0.037, 0.36, 2.9]}}, "fermi_level_below_the_valence_band_top_eV": {"300 K": [-0.12, -0.06, 0.01, 0.13], "600 K": [-0.3, -0.18, -0.05, 0.12], "900 K": [-0.49, -0.31, -0.13, 0.09]}, "conductivity_mass_in_electron_masses": {"300 K": [1.6, 1.6, 1.6, 1.8], "600 K": [1.8, 1.8, 1.8, 1.9], "900 K": [1.9, 1.9, 1.9, 2.1]}, "seebeck_mass_in_electron_masses": {"300 K": [2.5, 2.5, 2.5, 2.4], "600 K": [2.4, 2.4, 2.4, 2.2], "900 K": [2.2, 2.2, 2.2, 2.0]}, "highest_power_factor_over_relaxation_time_1e10_W_per_m_K2_s": {"300 K": 10, "600 K": 22, "900 K": 30}, "doping_at_that_power_factor_per_cm3": {"300 K": 3e+20, "600 K": 5e+20, "900 K": 7e+20}, "seebeck_coefficient_at_that_power_factor_microvolt_per_K": {"300 K": 147, "600 K": 163, "900 K": 173}, "gap_of_these_bands_eV": 3.15}, "structure": {"cell": {"a": 11.296, "b": 5.684, "c": 5.688, "beta": 120.38}, "sites": [["Si", "4g", 0, 0.2439, 0], ["Se", "4i", 0.3734, 0, 0.6543], ["S", "4i", 0.1137, 0, 0.9046]], "relaxed_in": "r²SCAN+rVV10", "starting_structure": "a calculated one from the Open Quantum Materials Database"}, "ground_state": {"method": "r²SCAN+rVV10", "program": "dft", "energy_above_hull_meV_per_atom": 15, "magnetic_order": "none"}, "notes_on_the_results": {"notes": ["The bands are r²SCAN's, corrected by a fit to HSE06's own levels at 61 k-points. Near the edges the fit misses a point that is left out of it by about 1 meV, on average.", "The bands have a gap of 3.15 eV, against a gap of 2.52 eV in r²SCAN with spin–orbit coupling.", "Within 0.3 eV of their top, the valence bands have maxima at a point near k = (0.44, 0, −0.57) (2 valleys). Here k is in the reciprocal axes of the conventional cell. Valleys with a barrier of under 15 meV between them count as one."], "on_the_method": {"known_error": "In our only tests with gaps over 1 eV in r²SCAN, on three oxides and TiCoSb, whose gaps reach 2.2 eV, it fell short of all 14 measured coefficients, typically by a third."}}, "run_times": {"this_property": ["r²SCAN single point, 2 runs (6 atoms): 7 s (60 k-points) and 10 s (245 k-points) on 4 vCPUs (AMD EPYC).", "r²SCAN single point with band energies, 3 runs (6 atoms, 60 k-points): from 6 s (bands at 15 k-points) to 10 s (bands at 118 k-points) on 4 vCPUs (AMD EPYC), summing to 22 s.", "r²SCAN+SOC single point with band energies, 5 runs (6 atoms, 60 k-points): from 7 s (bands at 19 k-points) to 17 s (bands at 133 k-points) on 16 vCPUs (AMD EPYC), summing to 67 s.", "r²SCAN+SOC single point with band energies, 2 runs (6 atoms, 60 k-points): 14 s (bands at 6 k-points) and 19 s (bands at 13 k-points) on 4 vCPUs (AMD EPYC).", "Gaussian-process model of a hybrid's correction to the bands, 3 runs: 1 s each on 4 vCPUs (Intel Xeon), summing to 3 s.", "HSE06+SOC single point with band energies, 2 runs (6 atoms, 32 k-points, light settings): 61 s (bands at 20 k-points) and 67 s (bands at 28 k-points) on 16 vCPUs (AMD EPYC).", "BoltzTraP2, band interpolation and Boltzmann transport (6 atoms, 6 bands, 407 irreducible k-points): 6 s on 4 vCPUs (Intel Xeon).", "BoltzTraP2, band interpolation and search for valleys (6 atoms, 6 bands, 407 irreducible k-points): 3 s on 4 vCPUs (Intel Xeon).", "Together these used 58 vCPU-minutes."]}}